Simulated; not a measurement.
{"formula": "TaRhPtCu", "space_group": "I-4m2", "property": "optical response and colour of a metal", "method": {"name": "r²SCAN", "program": "dft", "known_error": "In our tests on 21 metals, its reflectance near 633 nm missed the measured one by 4 percentage points in the median, but by 19 to 28 in copper, TiN and AuAl₂, and in an earlier test by 38 in VN."}, "notes": ["The spectrum is that of independent particles, without local fields or spin–orbit coupling. The free electrons' damping isn't calculated, but taken as 0.1 eV. The transitions between bands are smeared by 0.1 eV, and their lifetimes, which would smooth peaks and dips, are left out.", "A reflectance is a flat surface's at normal incidence, and the colour is that of its mirror reflection in daylight. They and ε are means over polarisations. The film is free-standing and has that mean ε, and the sunlight is AM1.5G. The sphere is far smaller than the wavelength, and a value for a range is a mean over photon energy. The dip is the lowest clear local minimum from 390 to 750 nm, and its place is only rough.", "r²SCAN puts the filled d bands of Cu too high, so any transitions from them begin too low, in a true metal by some tenths of an eV.", "The lowest plasmon is taken as the first energy at which ε₁ rises through zero with an ε₂ under 2, or under 5 if that zero is sharp. The strongest peak of energy loss can lie far higher. Over 8 eV ε₁ often grazes zero, so the plasmon can be many eV wide, and another zero could have counted. Its energy hasn't been tested against measurement."], "values": {"unscreened_plasma_energy_of_free_electrons_eV": 5.33, "least_unscreened_plasma_energy_over_polarisations_eV": 4.49, "polarisation_of_plasmon_and_onset": "along c", "lowest_plasmon_eV": 14.56, "interband_onset_eV": null, "reflectance_percent": {"450 nm": 54, "550 nm": 52, "633 nm": 51, "650 nm": 51}, "permittivity_at_633_nm": {"ε1": 10, "ε2": 22}, "dip_in_reflectance": {"wavelength_nm": 580, "reflectance_percent": 50}, "interband_ε2": {"0.5 eV": 3.3, "0.75 eV": 5.1, "1 eV": 19, "1.25 eV": 22, "1.5 eV": 23, "2 eV": 22, "3 eV": 21, "5 eV": 12}, "colour_CIELAB": {"L*": 77, "a*": -2, "b*": -2, "C*": 3}, "sunlight_absorbed_by_an_opaque_piece_percent": 45, "daylight_through_a_10_nm_film_percent": 18, "width_of_hyperbolic_range_eV": 0.1, "absorption_of_a_small_sphere_in_water_um2_per_um3": {"400 to 700 nm": 9.4, "700 to 1350 nm": 4.5}, "mean_interband_ε2_from_800_to_2500_nm": 15}, "structure": {"cell": {"a": 3.941, "c": 7.43}, "sites": [["Ta", "2a", 0, 0, 0], ["Rh", "2c", 0, 0.5, 0.25], ["Pt", "2d", 0, 0.5, 0.75], ["Cu", "2b", 0, 0, 0.5]], "relaxed_in": "r²SCAN", "starting_structure": "a calculated one from the Alexandria database"}, "ground_state": {"method": "r²SCAN", "program": "dft", "energy_above_hull_meV_per_atom": 0, "magnetic_order": "none"}, "notes_on_the_results": {"notes": ["The free electrons' plasma energy is 5.33 eV (4.5 across c and 6.7 along c). The plasmon is given for light polarised along c, where the crystal conducts best. That polarisation's ε₁ first rises through zero at 1.48 eV, but with an ε₂ of 18 that is too damped to count as a plasmon. The lowest zero that is sharp, or has little loss, is the plasmon at 14.56 eV.", "Up to 8 eV, the mean ε₂ of the transitions between bands has local peaks of 28 at 2.5 eV and 21 at 4.2 eV. For light polarised along c, the ε₂ of the transitions between bands is already over 1 at 0.3 eV, the lowest energy that is looked at, so no onset is given. A clear window, in which it stays under 1 just above the plasmon, is looked for only where the plasmon lies under 5 eV.", "At 633 nm, depending on the polarisation, it reflects 52% across c and 47% along c, a contrast of 5 points.", "Between 0.5 and 5 eV, a small sphere of it in water absorbs with its most prominent peak at 0.69 eV, where its cross-section for each volume is 4.9 μm² per μm³ and ε is −2.7 + 10i for the polarisation that absorbs most. By 5 eV that cross-section has risen further, to 40. The sphere's plasmon needs ε₁ near −3.5 and a small ε₂.", "From 0.82 eV to 0.92 eV the crystal is hyperbolic: ε₁ is negative for one polarisation and positive for another, and in both larger in size than ε₂. The loss matters least at 0.88 eV, where ε is 18 + 16i across c and −21 + 15i along c. Its lower end is set by the positive ε₁, and just beyond it ε is 12 + 13i across c. Its upper end is set by the negative ε₁, and just beyond it ε is −15 + 17i along c."]}, "run_times": {"this_property": ["r²SCAN single point with independent-particle optics (4 atoms, 1,024 k-points, 34 empty bands, k·p interpolation between the k-points): 5.9 min on 4 vCPUs (AMD EPYC)."]}}